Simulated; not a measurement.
{"material": "amorphous SiO₂/largely crystalline HfO₂ with an oxide layer of Tc, at 10.9×10¹⁴ cations/cm²", "family": "thinner and thicker dipole layers between amorphous silica and largely crystalline hafnia", "design": {"dopant": "Tc", "codopant": null, "share": 50, "cations": 12}, "added_cations_1e14_per_cm2": {"Tc": 10.88}, "method": "Learned potentials made this structure. NEP89 quenched the two films, and PET-MAD relaxed them, and then, with every mass set to 25 u, melted the middle of the stack at 5000 K, held it at 3200 K for 4.5 ps, cooled it to 1400 K in 9 ps and then to 100 K, and relaxed it. r²SCAN at 500 eV (PAW, Γ point, dipole correction) then relaxed it for up to 12 steps, towards 0.12 eV/Å. Atoms tagged 0 stayed where the potentials put them, and those tagged 2 moved as one body. The undoped stacks' and crystalline oxides' values were calculated beforehand in the DFT code, with the same PAW files. A threshold shift is the vacuum step of a blank, which is the same stack with a layer of HfO₂, less this stack's. In trials with Tc alone, at eight cations a cell, no chain of bonds joined the silica to the hafnia in 8 of 11 cells. The shift of such a cell is that of two separate faces with the oxide between them, and not of a bonded gate stack. The blank's layer has as many cations as this one. What HSE06 adds to the blank is taken from a blank with eight. No cell was tested for whether bonds still join the silica to the hafnia.", "check_against_measurements": "At this dose the method failed its check. With La, Al and Y, mean shifts from the blank were 0.37 V off, where predicting no shift gives 0.29, though the three came out in the measured order. From the stack with no layer, which wasn't the check's zero, they were 0.20 V off. The measured values were interpolated or scaled from other doses, and the other elements and quantities are unchecked at this one. No measured shift was compared for Tc.", "limits": "There is no silicon channel, gate metal or fixed charge, and the layer was put at the interface by hand. The potentials have no explicit long-range electrostatics. PET-MAD's energies favour large dipoles more than r²SCAN's do, so it probably exaggerates differences between layers. The slab's free faces can set its gap. The melt's height is fixed by an assumed volume for each oxide, which the added thickness mostly repeats.", "note": "This is one small glass. Its step scatters from glass to glass by 0.6 to 1.2 V, depending on the layer, so only the mean of many is a prediction. A state's shares are as the DFT code divides it among the atoms, and another division would give other shares.", "zero_of_the_shifts": "The blank only adds HfO₂ to HfO₂, which should shift nothing, yet its vacuum step lies 0.41 ± 0.05 V from that of the stack with no layer, for an unknown cause. So the zero of these shifts is unsure by about that much, and those from the blank were mostly more negative than the measured ones.", "left_out_of_the_mean_because": "the gap was under 0.2 eV", "r2SCAN": {"vacuum_step_hafnia_less_silica_eV": -2.425, "slab_gap_eV": 0.028, "highest_filled_state_shares": {"O": 0.96, "Si": 0.03, "Hf": 0.0, "Tc": 0.01}, "lowest_empty_state_shares": {"O": 0.46, "Si": 0.0, "Hf": 0.03, "Tc": 0.51}, "threshold_shift_V": 0.401, "largest_force_left_eV_per_angstrom": 0.319, "dopants": {"Tc": {"effective_coordination_number": 3.9, "oxygen_bond_angstrom": 1.726, "share_of_its_oxygens_on_Si": 0.04, "share_of_its_oxygens_on_Hf": 0.47}}, "Si_O_Si_bridges": 46, "oxygens_on_one_Si": 4, "O_O_bonds": 0}, "structure_from_the_learned_potentials": {"cell_angstrom": [10.5, 10.5, 35.0], "elements": "O Si Si Si O O O Si O O O O O O O Si O O Si Si O O Si O O Si O O Si O Si O Si O Si O O O Si O O O O O Si Si O O O Si O O O O Si O O Si O O O O O Si O Si O Si Si Si O O O O O Hf O Hf O O Hf Hf Hf Hf Hf O O O Hf O O O O Hf O Hf O O O O O O O O O O O O O Hf O Hf Hf O Hf Hf O O O O Hf Hf O O O Hf O O Hf O Hf Hf Hf O O O Hf O O O O Hf O O O Tc O O O O O O Tc O Tc O O O Tc Tc Tc Tc O O O O O O O O O O Tc O O O Tc O O O Tc O O Tc O O O O O O O O Tc O O O O O", "tags": "111010100110101011000100100011101000011111101111011010101000010100111010111121111111212121222221221212221222122122211111211122211122221122122121111111111111111111111111111111111111111111111111111111", "positions_angstrom": [[6.559, 7.844, 16.076], [5.431, 10.159, 11.789], [2.407, 3.657, 12.497], [6.634, 8.382, 7.351], [5.634, 1.239, 11.357], [3.826, 2.789, 8.666], [6.824, 9.385, 11.451], [9.465, 2.589, 8.118], [0.504, 2.255, 7.655], [5.392, 5.37, 13.606], [2.62, 7.252, 10.44], [0.215, 10.23, 7.612], [4.356, 9.409, 10.774], [9.564, 5.928, 5.931], [2.551, 0.741, 14.457], [0.152, 10.073, 5.977], [10.398, 0.527, 11.715], [6.82, 3.62, 10.946], [8.408, 1.641, 5.682], [4.251, 2.934, 7.126], [5.741, 6.997, 7.352], [2.097, 9.4, 11.908], [5.97, 5.375, 7.273], [7.142, 5.053, 6.21], [6.213, 6.22, 11.227], [5.689, 0.572, 5.944], [8.088, 7.968, 6.807], [10.138, 7.206, 8.242], [9.148, 1.17, 10.864], [1.987, 5.171, 12.104], [6.039, 4.872, 10.316], [8.391, 1.663, 7.316], [3.26, 3.698, 9.861], [6.766, 9.087, 8.793], [2.854, 0.858, 5.989], [1.548, 0.157, 5.317], [4.211, 0.313, 5.274], [1.464, 0.661, 9.797], [10.038, 7.536, 9.808], [6.203, 2.869, 13.395], [4.452, 4.603, 10.452], [8.51, 7.783, 10.237], [2.106, 4.791, 9.493], [4.683, 4.481, 6.827], [5.551, 6.699, 12.685], [3.306, 8.368, 11.435], [6.585, 10.362, 15.368], [9.446, 2.326, 9.731], [3.076, 2.492, 6.064], [6.666, 2.353, 11.942], [0.179, 6.268, 10.576], [6.43, 4.784, 8.709], [0.343, 8.873, 10.138], [9.149, 4.119, 7.722], [5.128, 3.859, 14.085], [2.651, 0.53, 7.6], [0.199, 6.716, 20.685], [9.586, 7.378, 6.708], [9.504, 0.503, 5.283], [8.792, 3.213, 5.283], [6.974, 1.133, 5.093], [2.687, 2.84, 11.125], [6.045, 9.573, 6.438], [0.991, 10.095, 10.943], [5.433, 1.809, 6.98], [8.686, 4.574, 6.228], [8.575, 10.478, 9.941], [7.659, 9.159, 10.124], [1.746, 5.901, 10.644], [1.196, 0.878, 8.233], [8.155, 1.72, 12.0], [10.424, 8.464, 5.811], [8.293, 2.7, 26.189], [4.708, 4.856, 25.929], [4.868, 2.341, 26.287], [6.86, 2.257, 22.017], [10.087, 1.163, 28.092], [3.006, 8.803, 25.446], [5.068, 7.753, 26.257], [6.796, 7.749, 24.048], [4.636, 1.056, 24.664], [10.075, 3.471, 25.748], [10.01, 7.36, 25.538], [6.973, 5.738, 22.882], [6.587, 4.942, 29.48], [1.335, 7.814, 26.218], [4.839, 8.894, 29.845], [5.426, 7.423, 21.563], [4.839, 7.526, 28.374], [10.008, 5.378, 25.492], [3.083, 3.691, 27.895], [6.587, 6.41, 28.086], [10.091, 3.691, 27.898], [10.087, 4.94, 29.483], [3.085, 1.162, 28.089], [4.198, 3.019, 17.331], [4.834, 3.644, 29.845], [1.34, 8.89, 29.846], [2.094, 7.479, 17.919], [10.086, 6.41, 28.09], [8.043, 0.798, 22.618], [1.339, 3.644, 29.857], [1.336, 0.833, 29.907], [8.337, 0.837, 29.906], [1.884, 9.573, 23.919], [8.334, 6.088, 29.904], [6.594, 3.689, 27.897], [4.838, 0.835, 29.899], [3.144, 3.082, 24.475], [4.838, 2.276, 28.374], [6.595, 8.939, 27.891], [9.634, 10.325, 23.197], [1.336, 7.525, 28.372], [1.336, 6.087, 29.904], [8.338, 7.527, 28.372], [2.511, 10.108, 21.943], [4.988, 9.634, 24.786], [7.247, 1.779, 19.996], [4.484, 8.466, 19.043], [1.383, 2.642, 26.217], [10.087, 10.187, 29.478], [1.593, 1.245, 24.36], [9.583, 5.594, 22.957], [0.789, 0.7, 22.439], [3.089, 6.411, 28.09], [6.59, 10.19, 29.476], [10.089, 8.94, 27.89], [7.304, 10.063, 25.52], [6.536, 3.562, 25.679], [8.121, 7.599, 26.26], [1.336, 2.278, 28.381], [8.339, 2.28, 28.379], [3.086, 10.187, 29.476], [8.342, 3.645, 29.856], [7.295, 5.043, 24.709], [8.033, 0.203, 17.855], [3.086, 4.939, 29.481], [6.591, 1.161, 28.087], [5.078, 3.763, 18.892], [4.839, 6.087, 29.907], [8.341, 8.894, 29.848], [3.609, 6.582, 22.443], [3.086, 8.939, 27.889], [10.46, 3.925, 20.984], [8.989, 7.803, 18.907], [5.271, 8.827, 20.472], [4.608, 10.28, 21.206], [10.199, 0.908, 24.818], [6.853, 9.235, 20.071], [2.478, 3.115, 21.468], [1.163, 2.967, 13.348], [0.761, 5.132, 17.965], [6.563, 8.551, 25.561], [9.705, 9.263, 21.241], [5.81, 8.905, 14.982], [3.4, 7.313, 24.21], [2.577, 0.789, 17.299], [0.131, 1.41, 15.467], [7.17, 1.568, 18.243], [3.173, 4.037, 25.928], [10.279, 6.588, 14.626], [0.338, 4.565, 22.473], [2.805, 2.866, 18.971], [6.44, 7.742, 13.516], [3.436, 5.157, 17.26], [4.212, 8.851, 15.535], [2.913, 8.227, 21.541], [7.903, 2.856, 17.476], [1.46, 6.23, 15.4], [3.619, 5.27, 20.563], [1.828, 5.471, 22.6], [2.943, 0.449, 25.648], [1.568, 2.011, 14.868], [2.081, 5.26, 25.682], [5.047, 9.974, 13.302], [10.429, 7.6, 13.294], [1.308, 0.462, 18.427], [1.997, 0.094, 20.026], [9.638, 8.462, 24.004], [3.412, 1.038, 23.104], [9.328, 7.698, 20.538], [0.224, 1.749, 18.515], [5.491, 1.404, 17.662], [1.94, 6.004, 17.163], [9.569, 5.134, 14.168], [5.104, 3.61, 15.668], [6.145, 2.354, 24.018], [0.429, 9.635, 17.901], [9.348, 7.324, 15.801], [0.384, 3.279, 23.74], [2.306, 3.04, 16.066], [3.622, 3.5, 13.525], [3.719, 3.549, 20.361], [5.11, 5.32, 22.933], [4.983, 2.657, 21.249], [7.571, 4.02, 22.072], [8.007, 6.913, 21.387], [4.071, 7.382, 12.479]]}, "structure_after_r2SCAN": {"cell_angstrom": [10.5, 10.5, 35.0], "elements": "O Si Si Si O O O Si O O O O O O O Si O O Si Si O O Si O O Si O O Si O Si O Si O Si O O O Si O O O O O Si Si O O O Si O O O O Si O O Si O O O O O Si O Si O Si Si Si O O O O O Hf O Hf O O Hf Hf Hf Hf Hf O O O Hf O O O O Hf O Hf O O O O O O O O O O O O O Hf O Hf Hf O Hf Hf O O O O Hf Hf O O O Hf O O Hf O Hf Hf Hf O O O Hf O O O O Hf O O O Tc O O O O O O Tc O Tc O O O Tc Tc Tc Tc O O O O O O O O O O Tc O O O Tc O O O Tc O O Tc O O O O O O O O Tc O O O O O", "tags": "111010100110101011000100100011101000011111101111011010101000010100111010111121111111212121222221221212221222122122211111211122211122221122122121111111111111111111111111111111111111111111111111111111", "positions_angstrom": [[6.489, 7.837, 16.159], [5.414, 10.153, 11.747], [2.313, 3.688, 12.4], [6.634, 8.382, 7.351], [5.637, 1.225, 11.335], [3.826, 2.789, 8.666], [6.791, 9.341, 11.46], [9.465, 2.589, 8.118], [0.504, 2.255, 7.655], [5.198, 5.323, 13.55], [2.619, 7.299, 10.364], [0.215, 10.23, 7.612], [4.345, 9.425, 10.726], [9.564, 5.928, 5.931], [1.924, 0.7, 14.468], [0.152, 10.073, 5.977], [10.388, 0.557, 11.72], [6.8, 3.62, 10.949], [8.408, 1.641, 5.682], [4.251, 2.934, 7.126], [5.741, 6.997, 7.352], [2.097, 9.435, 11.879], [5.97, 5.375, 7.273], [7.142, 5.053, 6.21], [6.172, 6.206, 11.233], [5.689, 0.572, 5.944], [8.088, 7.968, 6.807], [10.138, 7.206, 8.242], [9.129, 1.192, 10.874], [2.033, 5.235, 12.036], [6.018, 4.861, 10.304], [8.391, 1.663, 7.316], [3.23, 3.725, 9.813], [6.766, 9.087, 8.793], [2.854, 0.858, 5.989], [1.548, 0.157, 5.317], [4.211, 0.313, 5.274], [1.455, 0.676, 9.796], [10.026, 7.556, 9.798], [6.102, 2.848, 13.367], [4.434, 4.582, 10.451], [8.502, 7.788, 10.247], [2.117, 4.85, 9.419], [4.683, 4.481, 6.827], [5.457, 6.655, 12.659], [3.278, 8.399, 11.381], [6.585, 10.301, 15.213], [9.431, 2.334, 9.736], [3.076, 2.492, 6.064], [6.645, 2.351, 11.931], [0.181, 6.299, 10.573], [6.43, 4.784, 8.709], [0.313, 8.9, 10.141], [9.149, 4.119, 7.722], [4.969, 3.801, 14.006], [2.651, 0.53, 7.6], [0.494, 6.802, 20.507], [9.586, 7.378, 6.708], [9.504, 0.503, 5.283], [8.792, 3.213, 5.283], [6.974, 1.133, 5.093], [2.583, 2.866, 11.039], [6.045, 9.573, 6.438], [0.97, 10.121, 10.936], [5.433, 1.809, 6.98], [8.686, 4.574, 6.228], [8.539, 10.488, 9.982], [7.644, 9.157, 10.129], [1.751, 5.947, 10.576], [1.196, 0.878, 8.233], [8.139, 1.739, 12.023], [10.424, 8.464, 5.811], [8.574, 2.762, 25.942], [4.986, 4.892, 25.682], [5.087, 2.416, 26.037], [7.081, 2.303, 21.745], [10.355, 1.226, 27.839], [3.254, 8.853, 25.181], [5.343, 7.791, 26.014], [7.053, 7.774, 23.83], [4.88, 1.106, 24.418], [10.353, 3.549, 25.495], [10.287, 7.426, 25.283], [7.223, 5.767, 22.606], [6.855, 5.005, 29.228], [1.603, 7.871, 25.973], [5.107, 8.957, 29.592], [5.752, 7.454, 21.438], [5.107, 7.589, 28.122], [10.313, 5.446, 25.218], [3.351, 3.754, 27.642], [6.855, 6.473, 27.833], [10.359, 3.754, 27.645], [10.355, 5.003, 29.231], [3.353, 1.225, 27.837], [4.078, 2.923, 17.242], [5.102, 3.708, 29.592], [1.608, 8.954, 29.594], [2.092, 7.312, 18.174], [10.354, 6.473, 27.838], [8.31, 0.883, 22.385], [1.607, 3.707, 29.604], [1.604, 0.896, 29.654], [8.605, 0.9, 29.653], [2.182, 9.582, 23.612], [8.602, 6.152, 29.651], [6.862, 3.752, 27.645], [5.106, 0.898, 29.646], [3.414, 3.119, 24.194], [5.106, 2.339, 28.121], [6.863, 9.002, 27.639], [9.883, 10.367, 22.925], [1.604, 7.588, 28.119], [1.604, 6.15, 29.652], [8.606, 7.59, 28.12], [2.799, 10.109, 21.671], [5.254, 9.684, 24.596], [7.415, 1.818, 19.761], [4.742, 8.26, 18.843], [1.675, 2.736, 25.969], [10.355, 10.25, 29.225], [1.847, 1.308, 24.029], [9.837, 5.499, 22.671], [1.058, 0.712, 22.148], [3.357, 6.474, 27.837], [6.858, 10.254, 29.224], [10.357, 9.003, 27.638], [7.576, 10.122, 25.211], [6.815, 3.6, 25.403], [8.397, 7.664, 26.02], [1.604, 2.341, 28.128], [8.607, 2.343, 28.126], [3.354, 10.25, 29.224], [8.61, 3.708, 29.603], [7.593, 5.064, 24.438], [8.248, 0.441, 17.488], [3.354, 5.003, 29.229], [6.859, 1.225, 27.834], [5.058, 3.721, 18.763], [5.107, 6.15, 29.654], [8.609, 8.957, 29.595], [3.899, 6.594, 22.239], [3.354, 9.002, 27.637], [10.791, 3.955, 20.697], [9.349, 7.845, 18.637], [5.504, 8.773, 20.233], [4.834, 10.301, 20.825], [10.5, 0.898, 24.555], [7.079, 9.178, 19.812], [2.648, 3.302, 21.521], [0.969, 3.119, 13.191], [0.595, 5.077, 17.973], [6.838, 8.601, 25.327], [9.897, 9.308, 20.992], [5.778, 8.829, 14.985], [3.658, 7.33, 24.013], [3.1, 0.983, 17.244], [-0.407, 1.816, 15.283], [7.333, 1.74, 17.987], [3.469, 4.045, 25.666], [10.22, 6.987, 14.594], [0.66, 4.558, 22.203], [2.797, 2.883, 19.028], [6.35, 7.646, 13.567], [3.25, 5.032, 17.181], [4.172, 8.876, 15.496], [3.31, 8.251, 21.299], [7.972, 3.131, 17.324], [1.271, 6.444, 15.554], [3.804, 5.34, 20.406], [2.028, 5.621, 22.428], [3.17, 0.51, 25.365], [1.136, 2.146, 14.738], [2.395, 5.289, 25.424], [4.979, 9.961, 13.261], [10.652, 7.866, 13.23], [1.692, 0.369, 18.094], [2.13, -0.182, 19.711], [9.914, 8.493, 23.74], [3.706, 1.029, 22.827], [9.606, 7.736, 20.283], [0.49, 1.53, 18.187], [5.672, 1.51, 17.451], [1.805, 5.961, 17.243], [9.374, 5.611, 14.142], [4.907, 3.554, 15.591], [6.402, 2.382, 23.791], [1.074, 9.596, 17.199], [9.265, 7.938, 15.581], [0.642, 3.282, 23.507], [1.993, 3.016, 15.968], [3.476, 3.399, 13.46], [3.857, 3.598, 20.288], [5.372, 5.314, 22.741], [5.142, 2.691, 21.132], [7.785, 4.065, 21.766], [8.29, 6.911, 21.098], [4.026, 7.416, 12.44]]}, "run_times": ["melt and quench of 2 cells with the learned potential PET-MAD, 64 runs (198 atoms): 2,517 to 8,341 s each on 4 vCPUs (AMD EPYC, Intel Xeon).", "r²SCAN relaxation, 91 runs (198 atoms): 390 to 1,770 s each on 16 vCPUs (AMD EPYC, Intel Xeon).", "HSE06 single point (198 atoms): 1,706 s on 16 vCPUs (AMD EPYC).", "r²SCAN relaxation, 2 runs (198 atoms): 1,779 to 1,845 s each on 16 vCPUs (AMD EPYC, Intel Xeon)."]}